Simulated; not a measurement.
{"formula": "C10H10CuN2O4", "space_group": "P-1", "property": "magnetic ground state among collinear orders", "method": {"name": "r²SCAN+rVV10", "program": "dft", "known_error": "On insulators without a U in our tests, it told rightly whether a magnet has a net moment or is an antiferromagnet in 124 of 135, missed measured ordered moments by 0.4 μB on average, and gave an order to 9 of 22 that really have none. Its competing phases and elements may have used any of our builds. Put on one zero, their energies agreed within 0.13 meV per atom in nine of ten, but about one magnetic run in fifty ended in another state."}, "notes": ["The moments are spins alone, and a site's is that within a sphere whose radius is about 0.4 of its atom's shortest bond.", "A label such as O1 counts that element's sites, in the structure's order.", "r²SCAN binds monovalent Cu in oxides too weakly against divalent Cu and the metal, by about 0.1 eV for each Cu atom in our test against measurement. So it makes Cu₂O unstable against CuO and Cu, though the real one is stable.", "Without a U, the gap in r²SCAN+rVV10 of a compound with moments on an open d shell can be several times too narrow."], "caution": "Some of these results are doubtful; see the notes after them.", "values": {"magnetic_order": "antiferromagnetic", "kind_of_order_is_decided_in_this_method": true, "net_moment_μB_per_formula_unit": 0.0, "site_moments_μB": {"Cu": [0.66, -0.66], "O1": [0.06, -0.06], "O2": [0.05, -0.05], "O3": [0.06, -0.06], "O4": [0.05, -0.05]}, "list_of_orders": [{"order": "spins opposed in all of the Cu–Cu pairs at 2.51 Å, none at 6.60 Å, all at 7.26 Å and all at 7.55 Å", "energy_meV_per_magnetic_atom": -24}, {"order": "spins opposed in all of the Cu–Cu pairs at 2.51 Å, none at 6.60 Å, none at 7.26 Å and all at 7.55 Å", "energy_meV_per_magnetic_atom": -24}, {"order": "spins opposed in all of the Cu–Cu pairs at 2.51 Å, none at 6.60 Å, none at 7.26 Å and none at 7.55 Å", "energy_meV_per_magnetic_atom": -24}, {"order": "spins opposed in all of the Cu–Cu pairs at 2.51 Å, none at 6.60 Å, all at 7.26 Å and none at 7.55 Å", "energy_meV_per_magnetic_atom": -24}, {"order": "the ground state's order (spins opposed in all of the Cu–Cu pairs at 2.51 Å, all at 6.60 Å, all at 7.26 Å and all at 7.55 Å)", "energy_meV_per_magnetic_atom": -24}, {"order": "parallel spins", "energy_meV_per_magnetic_atom": 0}]}, "structure": {"cell": {"a": 7.53, "b": 8.124, "c": 9.606, "alpha": 98.5, "beta": 111.82, "gamma": 92.07}, "sites": [["N", "2i", 0.1221, 0.1378, 0.2233], ["N", "2i", 0.2711, 0.4966, 0.8495], ["H", "2i", 0.0979, 0.7065, 0.0969], ["H", "2i", 0.1097, 0.4735, 0.3558], ["H", "2i", 0.163, 0.8667, 0.9128], ["H", "2i", 0.2653, 0.5062, 0.5484], ["H", "2i", 0.3437, 0.576, 0.4094], ["H", "2i", 0.4123, 0.1556, 0.3508], ["H", "2i", 0.3669, 0.8522, 0.2484], ["H", "2i", 0.4401, 0.8204, 0.0888], ["H", "2i", 0.4612, 0.6656, 0.2053], ["H", "2i", 0.5051, 0.3157, 0.1798], ["Cu", "2i", 0.0363, 0.0404, 0.3909], ["C", "2i", 0.018, 0.8236, 0.8978], ["C", "2i", 0.0172, 0.266, 1.0019], ["C", "2i", 0.142, 0.7243, 0.4649], ["C", "2i", 0.2078, 0.3173, 0.0296], ["C", "2i", 0.2234, 0.5601, 0.4449], ["C", "2i", 0.2457, 0.4141, 0.9298], ["C", "2i", 0.3047, 0.1874, 0.2492], ["C", "2i", 0.3303, 0.1258, 0.6904], ["C", "2i", 0.3559, 0.2768, 0.1554], ["C", "2i", 0.4709, 0.7997, 0.2045], ["O", "2i", 0.0822, 0.754, 0.5716], ["O", "2i", 0.1366, 0.8207, 0.3712], ["O", "2i", 0.2232, 0.0616, 0.7472], ["O", "2i", 0.2854, 0.1336, 0.5514]], "relaxed_in": "r²SCAN+rVV10", "starting_structure": "a measured one from the Crystallography Open Database"}, "ground_state": {"method": "r²SCAN+rVV10", "program": "dft", "energy_above_hull_meV_per_atom": 233}, "notes_on_the_results": {"notes": ["By their coarse meshes of k-points, the list's energies can be several meV off.", "Some of its opposed spins lie within one molecule or ion, so they may only be paired there, with no long-range order.", "Its volume ends 8% smaller than in the measured structure from which it began. The calculation leaves out thermal and zero-point expansion.", "Spins are opposed in all of the Cu–Cu pairs at 2.52 Å. The spins form alternating (1 0 −2) layers, 2.3 Å apart.", "This is the lowest state found from 17 collinear starts. The list's distances and energies, per Cu, are from rougher runs with fewer k-points, on the structure relaxed from parallel spins. With the two compared states relaxed and with the full k-points, this state lies 25 meV per Cu below parallel spins. The list leaves out further states, from −24 up."]}}